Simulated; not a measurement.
{"property": "capture of carriers at a defect's level", "host": "SiGe, ordered as zinc blende (the real alloy is random)", "formula": "SiGe", "space_group": "F-43m", "defect": "Sn on a site of Ge next to an interstitial H", "symbol": "Sn_Ge–H_i", "level": "(+1/0)", "method": "Every value is calculated by DFT, and not measured, in our plane-wave PAW DFT code. Each is under its method's name: the screened hybrid HSE06; DD-r²SCAN, which is r²SCAN with a share of 1/ε∞ = 0.081 of unscreened exact exchange; the middle-range hybrid HISS; or plain r²SCAN, whose gap is too narrow. The cell has 216 sites, on r²SCAN's lattice, with a shifted 2×2×2 k-mesh and smooth cutoffs centred on 480 eV (HSE06 and HISS) and 510 eV (DD-r²SCAN and r²SCAN). The defect's runs and the band edges take large frozen cores for Ge. Each charge's start came from a search of many sites, shapes and spins in r²SCAN and HSE06, on an earlier build. HSE06 relaxed those starts. To find two states that a downhill path joins, one charge's structure is then given the other charge and relaxed. Each method relaxed both states at those spins, and followed each along the line through the minima, with closed shells kept unpolarised. Lower electronic states were searched for at both minima's structures, and not at the other points. The points take a looser SCF tolerance than the default, which moved a test's energy by under 0.2 meV. Where the carrier leaves its orbital on the defect, the difference of the two curves is extended as a straight line. Levels have Kumagai and Oba's correction (Phys. Rev. B 89, 195205), and count from that method's own band edges. Cross-sections follow Alkauskas, Yan and Van de Walle (Phys. Rev. B 90, 075202), on each method's anharmonic curves. All take HSE06's electron–phonon coupling with the bands within 26 meV of the edge, uncorrected for the cell's charge, and a point charge's Sommerfeld factor at HSE06's harmonic mean mass. That analysis is by our own code. There is no spin–orbit coupling, dispersion term, vibrational entropy or narrowing of the gap by vibrations.", "lab_check": {"result": "This kind missed most of the marks that were set before it was compared with measurements. Only its levels passed. The figures are HSE06's, mostly for Si, Ge and GaN, and no gate oxide or silicon nitride was checked.", "levels": "Passed in HSE06 and DD-r²SCAN, and missed in the other two. 55 of 57 were found, and missed by 0.13 eV on average (10% of the gap), and by up to 0.67. DD-r²SCAN's missed by 0.13, HISS's by 0.18 and r²SCAN's by 0.28. Differences within a host missed by 0.14 eV, which is 90% of their mean size, though those over 0.2 eV had the right sign in 93% of pairs. The only three in oxides (Ga₂O₃ and ZnO) were all about 0.4 eV too shallow (34 to 71% of their depth). HSE06's gaps of GaN and AlN are 8% too narrow, and the other hybrids' 5 to 16% too wide. Oxides' gaps may be further off.", "relaxation_energies": "Missed. 20 were too large by 0.17 eV on average (53% of the measured mean), as an offset and not a factor, and the other hybrids' were larger still. In GaN about 0.07 eV of that comes from how the measured ones are defined. Changes within a host were good to 28%, and those over 0.1 eV had the right sign in 96% of pairs. Ten phonon energies were 37% too low, largely as they leave out the ions beyond the cell.", "light": "Missed. All 16 energies were too low, by 0.45 eV on average (17%; DD-r²SCAN's missed by 12% and HISS's by 11%) and by up to 1.3 in ZnO, though changes over 0.2 eV within a host all had the right sign. Ten widths in GaN were within 11% on average, but their order was unreliable.", "cross_sections": "Missed badly. 30 of 44 got a value. The 16 that release under three times their relaxation energy were off by a median factor of 10, and by up to 10⁵. The other 14 were off by a median factor of about 6,000, and by up to 10¹⁰ or more, nearly all too low, as were all 7 at attractive centres.", "barriers": "Missed. The cross-sections' own had a value for only 11, which missed by 0.02 eV on average, or as much as their size. Of the 16 classical barriers on the curves, 8 were under 0.1 eV, and the rest were 0.12 to 2.3 eV. So a high barrier or a small cross-section here doesn't show that the real capture is slow."}, "known_error": "A random sample, of 69 levels of 25 defects, was repeated in HSE06 in a cell about twice as large, at one k-point. In gaps over 2 eV the levels moved by 0.3% of the gap on average, the relaxation energies by 1.5% of their mean and the barriers by 5% of theirs. In narrower gaps those were 1.3%, 7% and 27%, the last mostly in a few cases. Cross-sections typically moved under twofold, but at worst by over 10⁵ (in Ge). By the later, fuller set of those repeats, about one in nine distances between the minima, and one in seven Huang–Rhys factors, moved by 10% or more. Searching 26 crossings in all coordinates changed their barriers by about 20% of their mean, and lowered 5 by over 0.1 eV. In a small cell, VASP's HSE06 repeated 172 sums of the two relaxation energies to 0.3% of their mean in the wider gaps, and to 0.5% in the narrower. In one more it ended in another electronic state, and was 55% higher. A barrier that rests on an extended curve is rough. Searching 61 defects again, with three times the random moves, found a lower state at 7 of their 183 stable charges (4%).", "definitions": "Q is the mass-weighted distance along the straight line from the higher charge's minimum (x = 0) to the lower's (x = 1). A charge's relaxation energy is its energy at the other's structure above its own minimum. Its phonon energy is from the cell's curvature along Q about that minimum, and its Huang–Rhys factor counts the phonons in its relaxation. A barrier on the curves is the least classical energy at which the two states meet, with the carrier at its band's edge. Tunnelling or a crossing off the line can make a real activation energy far lower, and a repulsive centre's field adds to it. Marcus's is (released − λ)²/4λ, for the mean relaxation energy λ, where the two are within twofold. A capture is inverted if it releases more than the final charge's relaxation energy. Light's energies are vertical ones, between the level and that band's edge. They're given where they lie in the gap and both charges keep the carrier on the defect, and don't show that it glows. A width is at half height, for a Gaussian. It takes one vibration along the line for all those in the cell, and so is narrower than they would give wherever soft and stiff ones both take part. A cross-section is for direct capture by many phonons alone, into one final structure, and is the coefficient over √(3kT/m), with the density-of-states mass. It leaves out capture through excited or hydrogen-like states, other vibrations, Auger capture and light, so a real one can be far larger. The carrier is taken to be in its band, though many oxides trap holes by themselves. A host's atom between the sites, with an empty site beside it, has sometimes just swung aside by about 1 Å, with its bonds whole. A small v is a vacancy.", "notes_with_values_in_HSE06_unless_they_name_another_method": ["Some of these results are doubtful; see the notes after them."], "band_gap_eV": {"HSE06": 1.09, "DD-r²SCAN": 1.1, "HISS": 1.35, "r²SCAN": 0.77}, "level_above_valence_band_eV": {"HSE06": -0.04, "DD-r²SCAN": -0.07, "HISS": 0.06, "r²SCAN": -0.15}, "distance_between_the_minima_u½Å": {"HSE06": 2.2, "DD-r²SCAN": 1.54, "HISS": 3.11, "r²SCAN": 0.97}, "longest_move_of_an_atom_Å": {"HSE06": 0.18, "DD-r²SCAN": 0.11, "HISS": 0.26, "r²SCAN": 0.06}, "states": [{"charge": 1, "net_spin_μB": 0, "structure_in_HSE06": "One H lies between the sites, with 1 Si at 1.53 Å. One Sn lies on a 4-fold site of Ge, with 4 Si at 2.54 to 3.09 Å. Those two atoms are 4.62 Å apart.", "relaxation_energy_eV": {"HSE06": 0.08, "DD-r²SCAN": 0.05, "HISS": 0.12, "r²SCAN": 0.02}, "phonon_energy_meV": {"HSE06": 11, "DD-r²SCAN": 13, "HISS": 11, "r²SCAN": 13}, "Huang_Rhys_factor": {"HSE06": 6.8, "DD-r²SCAN": 3.9, "HISS": 12.0, "r²SCAN": 1.2}}, {"charge": 0, "net_spin_μB": 1, "structure_in_HSE06": "One H lies between the sites, with 1 Si at 1.56 Å. One Sn lies on a 4-fold site of Ge, with 4 Si at 2.56 to 2.86 Å. Those two atoms are 4.42 Å apart.", "relaxation_energy_eV": {"HSE06": 0.12, "DD-r²SCAN": 0.07, "HISS": 0.2, "r²SCAN": 0.03}, "phonon_energy_meV": {"HSE06": 15, "DD-r²SCAN": 16, "HISS": 14, "r²SCAN": 18}, "Huang_Rhys_factor": {"HSE06": 8.0, "DD-r²SCAN": 4.4, "HISS": 14.0, "r²SCAN": 2.0}}], "electron_capture": {"reaction": "Sn_Ge–H_i(+1) + e⁻ → Sn_Ge–H_i(0)", "centre": "attractive", "energy_released_eV": {"HSE06": 1.13, "DD-r²SCAN": 1.17, "HISS": 1.29, "r²SCAN": 0.92}, "barrier_rests_on_an_extended_curve_in": "HSE06, DD-r²SCAN and r²SCAN", "barrier_on_the_curves_eV": {"HSE06": 1.58, "DD-r²SCAN": "over 2.5", "HISS": "not found, as the level stops moving", "r²SCAN": 2.13}, "Marcus's_barrier_eV": {"HSE06": "over 2.5", "DD-r²SCAN": "over 2.5", "HISS": 1.98}, "emitted_light_eV": {"HSE06": 1.01, "DD-r²SCAN": 1.1, "HISS": 1.09}, "its_width_at_0_K_eV": {"HSE06": 0.11, "DD-r²SCAN": 0.09, "HISS": 0.13}, "doubts_on_the_cross_section": "In HSE06 the capture releases over three times its relaxation energy, where one vibration gives far too little, and other routes usually take over. An attractive centre often captures much faster through its hydrogen-like states.", "direct_multiphonon_cross_section_at_300_K_cm²": {"HSE06": "under 1e-24", "DD-r²SCAN": "under 1e-24", "r²SCAN": "under 1e-24"}, "in_HSE06": {"coupling_eV_per_u½Å": 0.0062, "coupling_taken_at": "Sn_Ge–H_i(0)", "Sommerfeld_factor_at_300_K": 6.7}}, "hole_capture": {"reaction": "Sn_Ge–H_i(0) + h⁺ → Sn_Ge–H_i(+1)", "centre": "neutral", "energy_released_eV": {"HSE06": -0.04, "DD-r²SCAN": -0.07, "HISS": 0.06, "r²SCAN": -0.15}, "barrier_on_the_curves_eV": {"HSE06": 0.05, "DD-r²SCAN": 0.07, "HISS": 0.01, "r²SCAN": 0.2}, "Marcus's_barrier_eV": {"HSE06": 0.05, "DD-r²SCAN": 0.07, "HISS": 0.01}, "absorbed_light_that_frees_the_carrier_eV": {"HSE06": 0.08, "HISS": 0.26}, "direct_multiphonon_cross_section_at_300_K_cm²": {"HSE06": 1.2e-15, "HISS": 3.7e-14, "r²SCAN": 9.6e-18}, "its_range_among_the_hybrids_in_decades": 1.5, "in_HSE06": {"coupling_eV_per_u½Å": 0.026, "coupling_taken_at": "Sn_Ge–H_i(+1)", "Sommerfeld_factor_at_300_K": 1.0, "coefficient_at_300_K_cm³_per_s": 2.1e-08, "cross_section_cm²": {"150 K": 4.4e-16, "450 K": 1.5e-15}, "its_activation_energy_near_300_K_eV": 0.02}}, "agreement_between_methods": {"the_level_lies": {"outside the gap": "HSE06, DD-r²SCAN and r²SCAN", "in the gap's lower half": "HISS"}, "the_lower_barrier_on_the_curves_is": {"the hole's": "HSE06, DD-r²SCAN and r²SCAN"}, "the_electron's_capture_is": {"inverted": "HSE06, DD-r²SCAN, HISS and r²SCAN"}, "the_hole's_capture_is": {"not inverted": "HSE06, DD-r²SCAN, HISS and r²SCAN"}, "range_of_λ_among_the_hybrids_as_percent_of_its_mean": 93}, "atoms_in_HSE06": {"orbital_that_takes_the_carrier": "By Löwdin's projections at x = 0.5 and one k-point, which can make like atoms differ, it has 30% on Sn1 (mostly p) and 5% on H1 (mostly s), and 14% on the half of the atoms that is furthest from the defect.", "bonds_and_near_distances_that_change_most_Å_from_+1_to_0": ["Si1–Sn1 3.094 → 2.861", "Si1–H1 1.525 → 1.557", "Si5–Ge6 2.429 → 2.405", "Ge8–Si7 2.429 → 2.405", "Si6–Ge7 2.429 → 2.405", "Ge2–Si2 2.418 → 2.404"], "columns": "atom | place at x = 0, in Å from the defect's middle | move to x = 1, in Å | moments at x = 0 and 1, in μB", "nearest_atoms": ["Sn1 | 1.33 -1.33 1.33 | -0.10 0.10 -0.10 | 0.00 0.27", "H1 | -1.33 1.33 -1.33 | 0.01 -0.01 0.01 | 0.00 0.06", "Si1 | -0.45 0.45 -0.45 | 0.03 -0.03 0.03 | 0.00 0.08", "Si2 | -0.03 2.86 -2.86 | -0.01 0.00 0.00 | 0.00 0.02", "Si3 | -2.86 2.86 -0.03 | 0.00 0.00 -0.01 | 0.00 0.02", "Si4 | -2.86 0.03 -2.86 | 0.00 0.01 0.00 | 0.00 0.02", "Si5 | 2.76 -2.76 -0.22 | -0.01 0.01 0.06 | 0.00 0.03", "Si6 | -0.22 -2.76 2.76 | 0.06 0.01 -0.01 | 0.00 0.03", "Si7 | 2.76 0.22 2.76 | -0.01 -0.06 -0.01 | 0.00 0.03", "Ge1 | -1.50 1.50 1.44 | -0.01 0.01 -0.02 | 0.00 0.04", "Ge2 | 1.44 1.50 -1.50 | -0.02 0.01 -0.01 | 0.00 0.04", "Ge3 | -1.50 -1.44 -1.50 | -0.01 0.02 -0.01 | 0.00 0.04", "Ge4 | -1.44 4.21 -1.44 | -0.01 0.01 -0.01 | 0.00 0.01", "Ge5 | -4.21 1.44 -1.44 | -0.01 0.01 -0.01 | 0.00 0.01", "Ge6 | 4.09 -4.09 1.31 | 0.00 0.00 -0.01 | 0.00 0.02", "Ge7 | 1.31 -4.09 4.09 | -0.01 0.00 0.00 | 0.00 0.02", "Ge8 | 4.09 -1.31 4.09 | 0.00 0.01 0.00 | 0.00 0.02"]}, "curves_in_HSE06": {"columns": "x | Q in u½Å | the cell's energy in eV above its own minimum, of Sn_Ge–H_i(+1) | of Sn_Ge–H_i(0). Brackets mark a point that the curve leaves out, as one charge's electrons are changing their state there or before it, and a dash one that wasn't obtained.", "points": ["-4.96 | -10.93 | 2.612 | –", "-3.81 | -8.39 | 1.428 | –", "-2.67 | -5.90 | 0.645 | (1.355)", "-1.36 | -3.01 | 0.150 | 0.613", "0.00 | 0.00 | 0.000 | 0.119", "0.25 | 0.55 | 0.005 | 0.068", "0.50 | 1.10 | 0.019 | 0.031", "0.75 | 1.65 | 0.042 | 0.008", "1.00 | 2.20 | 0.077 | 0.000", "2.06 | 4.53 | (0.367) | 0.172", "2.91 | 6.41 | (0.896) | 0.676", "3.58 | 7.89 | (1.715) | 1.474", "4.18 | 9.23 | (2.941) | 2.682"]}, "host_crystal": {"primitive_cell_Å": ["2.7734 -2.7734 0.0000", "-2.7734 0.0000 -2.7734", "2.7734 2.7734 0.0000"], "supercell_matrix": [[3, 6, 3], [3, 0, 3], [3, 0, -3]], "nearest_image_Å": 16.6, "means_over_directions_in_HSE06": {"optical_permittivity": 12.37, "static_permittivity": 12.4}, "masses_of_one_band_and_valley_in_HSE06": {"electron": {"density_of_states": 0.33, "harmonic_mean": 0.26}, "hole": {"density_of_states": 0.46, "harmonic_mean": 0.16}}}, "notes_on_the_results": {"notes_with_values_in_HSE06_unless_they_name_another_method": ["This Sn_Ge–H_i(+1) lies 0.59 eV above the lowest that was found at that charge, and so is metastable. The level between the two charges' lowest states is at 0.56 eV from the valence band's edge.", "Sn_Ge–H_i(0) is never the lowest charge (a negative U), by at least 0.10 eV: +1 and -1 are equal at 0.46 eV from the valence band's edge.", "In HSE06, DD-r²SCAN and r²SCAN the level lies outside the gap, so one of the two charges would give up its carrier to a band.", "In HISS the level stops moving along the line before it reaches the conduction band. An excited state, which an extended curve may follow, or other motions could still take it there, so this doesn't show that electrons are captured slowly."]}, "run_times": ["HSE06 relaxation and search for lower electronic states in our DFT code, 4 runs (217 atoms): 44 to 70 s each on one H100.", "HSE06 in our DFT code: both charges' relaxations, the points of both curves, and the searches for lower electronic states (217 atoms): 540 s on one H100.", "HSE06 relaxation of the perfect supercell, and band edges in the primitive cell, in our DFT code (216 atoms): 21 s on one H200.", "HSE06 electron–phonon couplings with the band edges in our DFT code (217 atoms): 691 s on one H100.", "DD-r²SCAN in our DFT code: both charges' relaxations, the points of both curves, and the searches for lower electronic states (217 atoms): 702 s on one H100.", "DD-r²SCAN relaxation of the perfect supercell, and band edges in the primitive cell, in our DFT code (216 atoms): 23 s on one H200.", "HISS in our DFT code: both charges' relaxations, the points of both curves, and the searches for lower electronic states (217 atoms): 554 s on one H100.", "HISS relaxation of the perfect supercell, and band edges in the primitive cell, in our DFT code (216 atoms): 36 s on one H200.", "r²SCAN in our DFT code: both charges' relaxations, the points of both curves, and the searches for lower electronic states (217 atoms): 5,316 s on 32 vCPUs (AMD EPYC 9755).", "r²SCAN relaxation of the perfect supercell, and band edges in the primitive cell, in our DFT code (216 atoms): 63 s on 32 vCPUs (AMD EPYC)."]}